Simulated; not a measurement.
{"material": "amorphous SiO₂/largely crystalline HfO₂ with an oxide layer of 50% Al and 50% Bi", "family": "dipole layers between amorphous silica and largely crystalline hafnia", "design": {"dopant": "Bi", "codopant": "Al", "share": 50}, "added_cations_1e14_per_cm2": {"Al": 3.63, "Bi": 3.63}, "method": "Learned potentials made this structure. NEP89 quenched the two films, and PET-MAD relaxed them, and then, with every mass set to 25 u, melted the middle of the stack at 5000 K, held it at 3200 K for 4.5 ps, cooled it to 1400 K in 9 ps and then to 100 K, and relaxed it. r²SCAN at 500 eV (PAW, Γ point, dipole correction) then relaxed it for up to 12 steps, towards 0.12 eV/Å. Atoms tagged 0 stayed where the potentials put them, and those tagged 2 moved as one body. The undoped stacks' and crystalline oxides' values were calculated beforehand in the DFT code, with the same PAW files. A threshold shift is the vacuum step of a blank, which is the same stack with a layer of HfO₂, less this stack's.", "check_against_measurements": "This method missed its check: for six elements, differences between mean shifts were 0.32 V off, where 0.25 was allowed and predicting no change gives 0.44. That supports a large change's direction, and not its size. The other quantities are unchecked. Measured with Al alone, in other stacks: +40 mV for each 10¹⁴/cm² (Suarez-Segovia et al., IEEE Electron Device Letters), and +0.12 V for 0.56 nm of its oxide (Zheng et al., IEEE Transactions on Electron Devices, 2022). No measured shift was compared for Bi.", "limits": "There is no silicon channel, gate metal or fixed charge, and the layer was put at the interface by hand. The potentials have no explicit long-range electrostatics. PET-MAD's energies favour large dipoles more than r²SCAN's do, so it probably exaggerates differences between layers. The slab's free faces can set its gap. The melt's height is fixed by an assumed volume for each oxide, which the added thickness mostly repeats.", "note": "This is one small glass. Its step scatters from glass to glass by 0.6 to 1.2 V, depending on the layer, so only the mean of many is a prediction. A state's shares are as the DFT code divides it among the atoms, and another division would give other shares.", "zero_of_the_shifts": "The blank only adds HfO₂ to HfO₂, which should shift nothing, yet its vacuum step lies 0.26 ± 0.05 V from that of the stack with no layer, for an unknown cause. So the zero of these shifts is unsure by about that much, and those from the blank were mostly more negative than the measured ones.", "threshold_shift_of_all_cells_V": {"mean": -0.333, "standard_error": 0.073, "cells": 126, "mean_from_the_stack_with_no_layer": -0.07}, "r2SCAN": {"vacuum_step_hafnia_less_silica_eV": -0.96, "slab_gap_eV": 3.422, "highest_filled_state_shares": {"O": 0.94, "Si": 0.0, "Hf": 0.06, "Al": 0.0, "Bi": 0.0}, "lowest_empty_state_shares": {"O": 0.46, "Si": 0.01, "Hf": 0.04, "Al": 0.01, "Bi": 0.48}, "threshold_shift_V": 0.044, "largest_force_left_eV_per_angstrom": 0.065, "dopants": {"Al": {"effective_coordination_number": 4.19, "oxygen_bond_angstrom": 1.779, "share_of_its_oxygens_on_Si": 0.47, "share_of_its_oxygens_on_Hf": 0.47}, "Bi": {"effective_coordination_number": 3.74, "oxygen_bond_angstrom": 2.224, "share_of_its_oxygens_on_Si": 0.27, "share_of_its_oxygens_on_Hf": 0.73}}, "Si_O_Si_bridges": 43, "oxygens_on_one_Si": 10, "O_O_bonds": 0}, "structure_from_the_learned_potentials": {"cell_angstrom": [10.5, 10.5, 30.0], "elements": "O O O O O O O O O O Si O O Si O Si O Si Si Si O O Si O Si Si O O O O O O O O O Si Si Si Si O O O O Si Si Si Si O O O O O O Si O Si Si Si O Si Si O O O Si O O O O O O O O O Hf O O Hf O O O O Hf Hf O Hf Hf O O O O O O O Hf Hf Hf O O O Hf O O O O Hf O O O O O Hf Hf O O O O Hf O O O Hf Hf O O Hf Hf O O O Hf O Hf O O Hf Hf O Hf O Hf O O O O O O O O Al Bi O O Bi O O O Bi Al Al O Al Bi O", "tags": "11111101011001100110110011000111111010000000110010101101010001010100000021221212222211112112111112211221111222121222221121212211222221111121221111111111111111111111", "positions_angstrom": [[10.11, 3.976, 13.8], [4.27, 5.204, 13.327], [9.052, 10.045, 11.155], [1.022, 0.439, 10.579], [9.932, 5.215, 11.492], [7.322, 0.69, 13.047], [4.453, 9.65, 7.191], [9.585, 2.88, 16.283], [8.537, 1.467, 6.743], [8.231, 7.07, 10.87], [3.121, 5.773, 12.33], [7.376, 3.233, 5.43], [0.946, 4.693, 7.432], [2.998, 0.869, 12.895], [5.708, 0.415, 11.126], [6.876, 3.673, 9.353], [5.668, 2.308, 6.955], [5.953, 1.352, 12.46], [1.437, 2.011, 10.71], [7.638, 4.477, 6.471], [7.577, 4.621, 10.429], [7.012, 2.102, 9.747], [7.037, 1.801, 6.215], [3.736, 7.984, 9.25], [9.996, 4.166, 15.411], [10.18, 10.232, 9.999], [4.227, 7.091, 6.844], [0.634, 2.072, 7.023], [2.06, 8.692, 7.325], [9.595, 10.167, 13.76], [1.833, 4.796, 12.386], [3.792, 5.94, 10.844], [1.436, 8.96, 14.572], [0.342, 2.755, 11.64], [6.814, 6.002, 12.898], [10.15, 5.696, 7.455], [7.071, 7.317, 11.987], [1.544, 3.213, 7.761], [5.978, 0.838, 9.602], [6.539, 0.26, 5.838], [0.088, 8.867, 9.157], [5.784, 6.479, 8.82], [7.687, 3.846, 7.969], [4.573, 2.698, 8.081], [2.784, 8.611, 13.711], [4.765, 6.992, 10.028], [0.469, 8.68, 7.575], [9.09, 5.178, 6.33], [5.694, 7.683, 11.166], [5.279, 3.87, 8.995], [1.819, 1.092, 13.979], [10.352, 9.984, 6.799], [2.812, 1.84, 11.583], [8.428, 10.014, 12.686], [9.738, 0.863, 8.93], [0.315, 4.194, 12.366], [5.798, 6.813, 7.213], [8.845, 5.66, 10.405], [4.536, 1.378, 9.037], [9.944, 0.983, 7.329], [3.575, 8.362, 7.661], [2.61, 7.188, 12.958], [6.461, 5.6, 6.384], [1.892, 7.668, 19.97], [6.073, 9.755, 7.054], [6.116, 2.962, 12.422], [9.519, 5.755, 8.949], [6.605, 8.215, 6.902], [3.15, 3.108, 7.42], [6.627, 10.364, 8.47], [1.504, 2.949, 9.349], [10.481, 7.232, 7.058], [4.781, 1.408, 22.753], [3.077, 10.261, 20.862], [1.278, 8.129, 24.142], [1.276, 9.382, 22.559], [4.302, 2.286, 19.556], [6.527, 5.544, 23.042], [1.365, 2.756, 17.91], [1.281, 6.657, 22.755], [6.527, 4.169, 24.512], [8.274, 9.384, 22.56], [10.028, 5.546, 23.042], [4.78, 2.877, 24.144], [6.535, 0.15, 20.879], [10.168, 1.712, 17.784], [4.293, 9.272, 16.778], [9.891, 5.336, 20.854], [8.278, 6.66, 22.752], [3.222, 5.715, 16.483], [9.095, 2.641, 19.25], [1.281, 4.131, 22.562], [4.942, 5.182, 18.72], [3.319, 0.479, 16.639], [3.355, 6.586, 18.761], [1.186, 9.577, 20.393], [2.922, 1.467, 18.287], [3.03, 1.729, 24.57], [3.028, 4.17, 24.521], [5.02, 7.453, 17.581], [8.289, 4.081, 20.33], [10.023, 1.731, 24.57], [3.03, 6.981, 24.57], [6.08, 9.91, 16.177], [8.975, 5.388, 15.72], [6.397, 6.666, 19.042], [3.055, 9.75, 12.611], [6.528, 9.421, 24.518], [8.278, 1.412, 22.744], [4.778, 6.659, 22.751], [3.924, 8.388, 14.89], [10.026, 0.295, 23.043], [4.786, 4.111, 20.441], [6.527, 6.978, 24.569], [10.028, 6.98, 24.568], [4.784, 9.384, 22.557], [4.775, 4.132, 22.561], [3.028, 0.295, 23.042], [6.439, 2.246, 17.388], [8.079, 5.375, 18.708], [1.277, 1.407, 22.759], [4.904, 9.349, 20.501], [4.78, 8.129, 24.142], [10.032, 0.164, 20.965], [3.028, 9.422, 24.511], [8.278, 2.879, 24.138], [6.294, 1.423, 19.109], [6.517, 5.406, 20.833], [8.278, 4.136, 22.556], [6.533, 1.728, 24.567], [8.277, 8.129, 24.143], [10.026, 4.172, 24.514], [6.53, 0.292, 23.042], [3.245, 5.293, 20.792], [10.216, 6.921, 17.677], [0.336, 6.501, 19.574], [8.39, 9.572, 20.41], [6.929, 8.247, 20.106], [1.278, 2.88, 24.147], [6.623, 2.898, 20.394], [3.029, 5.542, 23.047], [10.023, 9.422, 24.515], [4.586, 7.506, 20.053], [0.993, 4.636, 15.875], [7.529, 7.434, 17.313], [1.711, 5.374, 18.471], [10.4, 0.28, 16.335], [9.907, 8.289, 20.033], [7.589, 8.6, 12.851], [5.941, 4.502, 13.214], [5.154, 2.331, 15.765], [8.064, 0.044, 18.562], [5.94, 4.234, 15.016], [1.316, 7.071, 16.113], [4.842, 10.324, 18.7], [3.591, 3.101, 17.008], [4.57, 1.146, 13.364], [8.036, 9.467, 16.589], [2.183, 4.206, 17.104], [8.706, 6.141, 17.228], [1.244, 0.398, 18.866], [0.542, 0.041, 14.692], [5.036, 6.23, 15.5], [2.564, 8.145, 17.476]]}, "structure_after_r2SCAN": {"cell_angstrom": [10.5, 10.5, 30.0], "elements": "O O O O O O O O O O Si O O Si O Si O Si Si Si O O Si O Si Si O O O O O O O O O Si Si Si Si O O O O Si Si Si Si O O O O O O Si O Si Si Si O Si Si O O O Si O O O O O O O O O Hf O O Hf O O O O Hf Hf O Hf Hf O O O O O O O Hf Hf Hf O O O Hf O O O O Hf O O O O O Hf Hf O O O O Hf O O O Hf Hf O O Hf Hf O O O Hf O Hf O O Hf Hf O Hf O Hf O O O O O O O O Al Bi O O Bi O O O Bi Al Al O Al Bi O", "tags": "11111101011001100110110011000111111010000000110010101101010001010100000021221212222211112112111112211221111222121222221121212211222221111121221111111111111111111111", "positions_angstrom": [[10.42, 3.919, 13.773], [4.393, 5.086, 13.252], [9.164, 10.07, 11.178], [1.118, 0.42, 10.512], [9.949, 5.144, 11.482], [7.459, 0.733, 13.018], [4.453, 9.65, 7.191], [10.118, 2.887, 16.26], [8.537, 1.467, 6.743], [8.31, 7.088, 10.845], [3.275, 5.734, 12.281], [7.376, 3.233, 5.43], [0.946, 4.693, 7.432], [3.165, 0.888, 12.793], [5.792, 0.384, 11.123], [6.876, 3.673, 9.353], [5.668, 2.308, 6.955], [6.08, 1.358, 12.416], [1.528, 1.986, 10.676], [7.638, 4.477, 6.471], [7.574, 4.638, 10.423], [7.016, 2.101, 9.728], [7.037, 1.801, 6.215], [3.736, 7.984, 9.25], [10.488, 4.161, 15.364], [10.24, 10.245, 9.985], [4.227, 7.091, 6.844], [0.634, 2.072, 7.023], [2.06, 8.692, 7.325], [9.701, 10.138, 13.794], [1.935, 4.838, 12.225], [3.931, 5.914, 10.798], [1.682, 8.973, 14.424], [0.443, 2.711, 11.619], [6.866, 6.067, 12.826], [10.15, 5.696, 7.455], [7.136, 7.385, 11.927], [1.544, 3.213, 7.761], [5.978, 0.838, 9.602], [6.539, 0.26, 5.838], [0.088, 8.867, 9.157], [5.784, 6.479, 8.82], [7.687, 3.846, 7.969], [4.573, 2.698, 8.081], [3.05, 8.644, 13.585], [4.811, 7.034, 10.016], [0.469, 8.68, 7.575], [9.09, 5.178, 6.33], [5.762, 7.768, 11.114], [5.279, 3.87, 8.995], [1.97, 1.099, 13.849], [10.352, 9.984, 6.799], [2.944, 1.847, 11.481], [8.534, 10.031, 12.691], [9.738, 0.863, 8.93], [0.452, 4.175, 12.292], [5.798, 6.813, 7.213], [8.87, 5.646, 10.41], [4.536, 1.378, 9.037], [9.944, 0.983, 7.329], [3.575, 8.362, 7.661], [2.868, 7.188, 12.899], [6.461, 5.6, 6.384], [2.483, 7.709, 19.826], [6.073, 9.755, 7.054], [6.252, 2.958, 12.317], [9.519, 5.755, 8.949], [6.605, 8.215, 6.902], [3.15, 3.108, 7.42], [6.627, 10.364, 8.47], [1.504, 2.949, 9.349], [10.481, 7.232, 7.058], [5.451, 1.523, 22.554], [3.715, 10.377, 20.64], [1.949, 8.244, 23.944], [1.946, 9.498, 22.36], [4.941, 2.376, 19.401], [7.198, 5.659, 22.843], [1.921, 2.79, 17.82], [1.951, 6.772, 22.556], [7.197, 4.284, 24.314], [8.945, 9.5, 22.361], [10.698, 5.661, 22.843], [5.451, 2.992, 23.945], [7.181, 0.28, 20.686], [10.721, 1.705, 17.736], [4.809, 9.337, 16.595], [10.549, 5.446, 20.692], [8.948, 6.775, 22.553], [3.774, 5.727, 16.398], [9.722, 2.733, 19.163], [1.952, 4.246, 22.364], [5.603, 5.263, 18.54], [3.863, 0.559, 16.506], [3.947, 6.601, 18.628], [1.828, 9.63, 20.215], [3.507, 1.529, 18.178], [3.7, 1.844, 24.371], [3.698, 4.285, 24.322], [5.585, 7.508, 17.362], [8.932, 4.211, 20.18], [10.694, 1.846, 24.371], [3.7, 7.096, 24.371], [6.569, 9.977, 15.932], [9.489, 5.402, 15.635], [7.006, 6.79, 18.858], [3.267, 9.778, 12.468], [7.198, 9.536, 24.319], [8.949, 1.528, 22.545], [5.449, 6.774, 22.552], [4.227, 8.484, 14.736], [10.696, 0.41, 22.844], [5.45, 4.199, 20.254], [7.197, 7.093, 24.37], [10.698, 7.096, 24.369], [5.455, 9.499, 22.358], [5.446, 4.247, 22.362], [3.698, 0.41, 22.843], [7.026, 2.329, 17.194], [8.756, 5.521, 18.583], [1.948, 1.522, 22.56], [5.558, 9.456, 20.298], [5.45, 8.244, 23.943], [10.689, 0.264, 20.766], [3.699, 9.537, 24.312], [8.949, 2.994, 23.94], [6.91, 1.542, 18.935], [7.164, 5.53, 20.653], [8.949, 4.252, 22.358], [7.203, 1.843, 24.368], [8.948, 8.244, 23.944], [10.697, 4.287, 24.315], [7.201, 0.407, 22.843], [3.903, 5.398, 20.57], [10.803, 7.061, 17.456], [0.902, 6.615, 19.371], [9.03, 9.703, 20.215], [7.542, 8.387, 19.91], [1.949, 2.995, 23.948], [7.261, 3.028, 20.198], [3.7, 5.657, 22.848], [10.694, 9.537, 24.316], [5.204, 7.632, 19.817], [1.514, 4.628, 15.731], [8.088, 7.518, 17.143], [2.243, 5.436, 18.311], [10.758, 0.268, 16.241], [10.51, 8.403, 19.821], [7.666, 8.639, 12.822], [6.078, 4.503, 13.083], [5.664, 2.355, 15.642], [8.706, 0.199, 18.381], [6.299, 4.299, 14.866], [1.911, 7.086, 15.973], [5.468, 10.419, 18.502], [4.134, 3.138, 16.901], [4.702, 1.196, 13.321], [8.566, 9.569, 16.38], [2.705, 4.226, 16.979], [9.289, 6.264, 17.075], [1.837, 0.416, 18.666], [0.771, 0.022, 14.576], [5.517, 6.302, 15.349], [3.12, 8.197, 17.35]]}, "run_times": ["melt and quench of 2 cells with the learned potential PET-MAD, 64 runs (164 atoms): 3,528 to 5,524 s each on 4 vCPUs (AMD EPYC).", "r²SCAN relaxation, 128 runs (164 atoms): 132 to 892 s each on 16 vCPUs (AMD EPYC, Intel Xeon).", "HSE06 single point, 4 runs (164 atoms): 434 to 742 s each on 16 vCPUs (AMD EPYC, Intel Xeon)."]}